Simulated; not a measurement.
{"step": "NiCl2* → NiCl* + Cl*", "covered_by": "H*, 3 in the cell, or 2.6 a nm²", "face": "NiSi(111)", "about": "Part of a network of reactions for the thermal atomic layer deposition of NiSi on itself. The slab was cut from the crystal at rev-vdW-DF2's lattice (a = 5.156, b = 3.364, c = 5.600 Å), and is 8.2 Å thick, with its lowest 57% of atoms held and Ni and Si outermost. In rev-vdW-DF2 it had the lowest surface energy, by only 1 to 3%, of 39 endings of 9 low-index faces that aren't polar, each in its smallest cell, at chemical potentials midway between those of the film's equilibria with its two neighbouring solids. In rev-vdW-DF2's tests of this slab with Cl, CO and an adatom, a finer k-mesh than the energies' moved an energy of adsorption by up to 0.01 eV (0.8%), a wider cell (where the site was the same) by 0.009 eV (0.7%), and more held layers by 0.03 eV (2.3%), where the percentages are of those energies' mean size.", "method": "Plane-wave PAW DFT in our DFT code. rev-vdW-DF2 made the structures and vibrations, from starts that learned potentials proposed, and r²SCAN+rVV10, optB88-vdW and RPBE are single points on those structures. optB88-vdW is close kin to rev-vdW-DF2, so their agreement shows little. RPBE has no dispersion, so it binds large fragments too weakly, to the slab and to each other. A star marks what is adsorbed. Energies are electronic, with no zero-point energy unless they say so. PET-MAD ran with D3 dispersion. The slab is Ni42Si48, with its lowest 51 atoms held, in a cell of 1.16 nm² by 22.5 Å, with a dipole correction. Its k-mesh is 2×2 shifted for structures and 3×3 shifted for energies, which are extrapolated from a Gaussian smearing of 0.2 eV. Each energy had a search for lower electronic states. rev-vdW-DF2's also tested for a magnet, and the other methods have spin only where it found one. In a bond or a structure the slab's atoms are marked (s) and the layer's (l), and z is from the slab's highest atom under the layer alone. Atoms count as bonded within 1.22 times the sum of their covalent radii plus 0.1 Å, and hollows of different stacking aren't told apart. Wavenumbers are with the slab held still, so by the reduced mass the stretch of a bond to one of its atoms is too low, by up to about half where that atom is much the lighter. The layer is held still too, so the stretch of a heavy atom's bond to one of its light atoms can be several times too low. The layer's copies are spectators, and whatever the equation names is added to them. Every structure has that same count, which stay whole on the slab but are arranged anew, and its energy is taken against the layer alone, as its own search arranged it, which needn't be the lowest way. What is added can squeeze the spectators into the rest of a small cell, which can cost more than on a wide face at this coverage. Only a metal atom that is added, bare or in a complex, may bond to spectators, and not if one of its ligands is their like. Any other bond to one counts as another species, and so as another step. Whether such a layer would form, or last at a process's temperature, isn't tested here. Each reactant and product is at its lowest found, in a cell of its own with the whole layer. But NiCl2* was sought by landing the free molecule, so a lower form may lie behind a barrier. A path may pass through such a form, and the values still count from the given one.", "the_layer_alone_in_rev-vdW-DF2": {"copies_by_their_bonds": {"H to 1 Si": 3}}, "search": "The learned potential PET-MAD began 18 scans and 40 guesses with the bonds half made, tried tops in 80 further arrangements of the spectators, and refined the lowest. DFT tried 3 of its lowest paths, and a lower one may exist. Moves between sites, of the spectators too, are taken to be faster than the step.", "known_errors": ["Against 15 barriers of small molecules on Ru, Rh, Ir and NiAl, derived from measurements (three are those of functionals that match molecular beams, one of them RPBE), the mean absolute error was 0.41 eV (46% of the mean size) in rev-vdW-DF2, 0.50 (55%) in r²SCAN+rVV10, 0.35 (39%) in optB88-vdW and 0.16 (18%) in RPBE. On average rev-vdW-DF2 put the 7 from the gas 0.56 eV (77%) too low, the 5 splittings on the surface 0.29 eV (31%) too low and the 3 recombinations 0.28 eV (22%) too high. In rev-vdW-DF2, 29 differences between them of over 0.2 eV (0.87 on average) were 58% off, and 86% had the right sign. So rev-vdW-DF2 missed our pass mark (0.2 eV and 25%, with differences under 50% off and 85% right in sign). RPBE met it. Trends between faces are barely tested. No measured case had a halogen, a precursor or a large ligand, or was on Mo or a silicide.", "In all 26 whole reactions that were checked against tabulated enthalpies (of metal halides, carbonyls and RuO₄), all four methods put the way from the gaseous precursor to the film too far uphill, by a mean 1.6 to 1.9 eV a molecule (47% to 57% of the mean size). Their spread doesn't show this error, and how it's shared among the steps is unknown.", "That check is of clean faces. Among spectators only two values were checked, water's binding among O on Ru and CO's barrier to burning among O on Rh (with 0.44 of a layer, against the measured 0.5), and the mean absolute error was 0.18 eV (20% of the mean size) in rev-vdW-DF2, 0.33 (37%) in r²SCAN+rVV10, 0.18 (21%) in optB88-vdW and 0.27 (30%) in RPBE. These are too few for a pass.", "A lower arrangement may exist. A fragment that is no step's reactant has seldom had such a start.", "Of 161 random states and tops on covered faces, a search twice as long from another seed found one lower by over 0.1 eV for 29 (18%), by 1.12 eV at most, and only a higher one for 25. It found one for 1 of the 2 that had none.", "In 14 random cases with no spin in the narrower cells, VASP's r²SCAN+rVV10 gave the saddles' heights over their two ends within 0.008 eV of this program's on average (1.0% of their mean size), and 0.04 eV at worst."], "outcome": "The top is a saddle that was converged on DFT's forces, with a negative curvature along its mode. DFT relaxations from its two sides gave the structures before and after it. Those could stop at 0.05 eV/Å, so either may be a shelf and no true minimum.", "top_above_the_reactants_eV": {"covered": {"rev-vdW-DF2": 0.53, "r²SCAN+rVV10": 0.63, "optB88-vdW": 0.52, "RPBE": 0.5, "range": "0.13 eV, 24% of their mean size (0.11 eV without RPBE)"}, "clean": {"rev-vdW-DF2": 0.2, "r²SCAN+rVV10": 0.25, "optB88-vdW": 0.21, "RPBE": 0.18}}, "top_above_the_free_molecule_eV": {"covered": {"rev-vdW-DF2": -3.47, "r²SCAN+rVV10": -3.27, "optB88-vdW": -3.37, "RPBE": -2.22, "range": "1.25 eV, 41% of their mean size (0.20 eV without RPBE)", "signs": "agree"}, "clean": {"rev-vdW-DF2": -3.94, "r²SCAN+rVV10": -3.8, "optB88-vdW": -3.82, "RPBE": -2.77}}, "top_above_the_products_eV": {"covered": {"rev-vdW-DF2": 0.73, "r²SCAN+rVV10": 0.83, "optB88-vdW": 0.72, "RPBE": 0.81, "range": "0.11 eV, 14% of their mean size (0.11 eV without RPBE)"}, "clean": {"rev-vdW-DF2": 0.95, "r²SCAN+rVV10": 1.03, "optB88-vdW": 0.97, "RPBE": 1.05}}, "reaction_energy_eV": {"covered": {"rev-vdW-DF2": -0.2, "r²SCAN+rVV10": -0.2, "optB88-vdW": -0.21, "RPBE": -0.3, "range": "0.10 eV, 44% of their mean size (0.01 eV without RPBE)", "signs": "agree"}, "clean": {"rev-vdW-DF2": -0.75, "r²SCAN+rVV10": -0.78, "optB88-vdW": -0.76, "RPBE": -0.87}}, "rise_of_the_top_from_the_clean_face_eV": {"rev-vdW-DF2": 0.47, "r²SCAN+rVV10": 0.53, "optB88-vdW": 0.45, "RPBE": 0.54, "range": "0.09 eV, 18% of their mean size (0.08 eV without RPBE)", "signs": "agree"}, "entrance": "PET-MAD pressed the molecule through the layer onto the slab and lifted it off in several ways, and DFT relaxed only the highest point of the lowest one or two, with the height of its centre held and springs that keep its bonds from stretching far, which can raise it. A point whose layer then moved by over 0.8 Å is passed over, so the easiest way in may be lower. It lay 2.4 Å from the slab, and at -0.78 eV against the free molecule in rev-vdW-DF2. So no clear barrier over the gas was seen, but the potential may hide one further in.", "rates": {"about": "By transition-state theory, at kT/h over the highest in free energy of the top and the two sides, with no tunnelling, diffusion or count of equivalent paths. Where two fragments meet, a constant is per site, and is to be multiplied by both coverages. The adsorbate's atoms vibrate harmonically on a rigid slab, with imaginary modes and those under 50 cm⁻¹ raised to that, which understates the entropy of what is loosely bound. They leave out the layer's own vibrations and the entropy of its arrangements.", "°C": [200, 300, 400], "forward": {"rev-vdW-DF2_zero_point_change_to_the_top_eV": -0.01, "rev-vdW-DF2_prefactor_over_the_top_at_300_°C_per_s": "3.6e+12", "log10_rate_constant_per_s": {"rev-vdW-DF2": [7.0, 8.0, 8.6], "r²SCAN+rVV10": [5.9, 7.1, 7.9], "optB88-vdW": [7.1, 8.1, 8.8], "RPBE": [7.3, 8.2, 8.9], "range": [1.4, 1.1, 1.0], "range_without_RPBE": [1.2, 1.0, 0.9]}}, "backward": {"rev-vdW-DF2_zero_point_change_to_the_top_eV": -0.01, "rev-vdW-DF2_prefactor_over_the_top_at_300_°C_per_s": "2.6e+12", "log10_rate_constant_per_s": {"rev-vdW-DF2": [4.7, 6.1, 7.0], "r²SCAN+rVV10": [3.7, 5.2, 6.3], "optB88-vdW": [4.8, 6.1, 7.1], "RPBE": [3.9, 5.4, 6.5], "range": [1.1, 0.9, 0.8], "range_without_RPBE": [1.1, 0.9, 0.8]}}, "from_the_gas": {"about": "Of an ideal gas that is trapped at every collision, and then either leaves or takes this step, on 15 sites a nm². It assumes a free way to where the path begins, which may be a ready hole in the layer, so the real chance may be orders of magnitude lower.", "collisions_per_site_and_s_at_10_Pa": [7100.0, 6400.0, 5900.0], "log10_chance_per_collision_if_the_way_in_is_free": {"rev-vdW-DF2": [0.0, 0.0, 0.0], "r²SCAN+rVV10": [0.0, 0.0, 0.0], "optB88-vdW": [0.0, 0.0, 0.0], "RPBE": [0.0, 0.0, 0.0], "range": [0.0, 0.0, 0.0], "range_without_RPBE": [0.0, 0.0, 0.0]}}}, "in_rev-vdW-DF2": {"apart": {"NiCl2*": "Ni to 2 Ni and 3 Si; Cl to 1 Ni; Cl to 1 Si", "NiCl*": "Ni to 2 Ni and 3 Si; Cl to 1 Si", "Cl*": "Cl to 1 Si"}, "along_the_path": {"before": {"eV_against_the_top_on_the_structures_mesh": -0.47, "parting_Ni1–Cl2_Å": 2.24, "bonded": "Ni to 2 Ni and 3 Si; Cl to 1 Ni; Cl to 1 Si"}, "top": {"eV_against_the_top_on_the_structures_mesh": 0.0, "parting_Ni1–Cl2_Å": 3.16, "bonded": "Ni to 2 Ni and 3 Si; Cl to 1 Ni; Cl to 1 Si"}, "after": {"eV_against_the_top_on_the_structures_mesh": -0.64, "parting_Ni1–Cl2_Å": 5.26, "bonded": "Ni to 2 Ni and 3 Si; Cl to 1 Si (×2)"}}, "at_the_top": {"bonds_to_the_slab_Å": {"Ni1–Si(s)": [2.24, 2.27, 2.4], "Ni1–Ni(s)": [2.55, 2.57], "Cl2–Ni(s)": [2.27], "Cl3–Si(s)": [2.22]}, "own_bonds_Å": {"Ni1–Cl3": 2.29}, "bader_charge_e": -1.21, "bader_charges_e": {"Ni1": -0.07, "Cl2": -0.51, "Cl3": -0.63}, "work_function_eV": {"the_layer_alone": 4.91, "with_it": 5.3}, "wavenumbers_cm-1": "92i 79 85 127 133 191 194 241 296", "to_the_nearest_spectators_Å": ["Cl2–H(l) 2.89", "Ni1–H(l) 3.38", "Cl2–H(l) 4.52"], "structure_Å": "Ni1 0.00 0.00 0.51; Cl2 -2.79 -0.11 1.99; Cl3 1.55 -0.56 2.09; Ni(s) 1.35 0.92 -1.45; Si(s) -0.71 1.82 -0.65; Si(s) -1.04 -1.80 -0.32; Ni(s) -2.46 0.18 -0.23; Si(s) 2.23 -0.72 -0.01; H(l) -3.54 2.62 1.44; H(l) 1.81 2.77 1.19; H(l) -5.09 -3.97 1.47"}}, "doubts": ["Some of these results are doubtful; see the notes after them."], "notes_on_the_results": {"doubts": ["On PET-MAD 10 of 56 starts of NiCl2* broke up, so it may split where it reaches the slab, as most of those starts put it in a ready hole in the layer. Its state is only the lowest that stayed whole.", "On PET-MAD 30 of 112 starts of NiCl2* on the clean face broke up, so it may split as it lands. Its state is only the lowest that stayed whole."]}, "run_times": ["a search for a fragment's layers with the learned potential PET-MAD (117 atoms): 1,780 s on 16 vCPUs (AMD EPYC).", "anneals by molecular dynamics, and relaxations with a learned potential, and not DFT (93 atoms): 86 s on one shared H100.", "relaxations with a learned potential, and not DFT (93 atoms): 1 s on one shared H100.", "rev-vdW-DF2 relaxation of a slab in our DFT code, 5 runs (93 atoms): 55 to 66 s each on 16 vCPUs (AMD EPYC, Intel Xeon).", "rev-vdW-DF2 single point on a slab in our DFT code, with a search for lower electronic states, 3 runs (93 to 96 atoms): 102 to 371 s each on 16 vCPUs (AMD EPYC, Intel Xeon).", "a search for a fragment's poses with the learned potential PET-MAD (93 atoms): 832 s on 16 vCPUs (AMD EPYC).", "a search for a step's saddles with the learned potential PET-MAD, 2 runs (93 to 96 atoms): 1,008 to 1,436 s each on 16 vCPUs (AMD EPYC).", "a search for a fragment's poses among spectators with the learned potential PET-MAD (96 atoms): 987 s on 16 vCPUs (Intel Xeon).", "rev-vdW-DF2 search for a saddle and its ends in our DFT code, with the learned potential PET-MAD choosing the steps (96 atoms): 626 s on 16 vCPUs (AMD EPYC).", "r²SCAN+rVV10 single point on a slab in our DFT code, with a search for lower electronic states, 2 runs (93 to 96 atoms): 174 to 203 s each on 16 vCPUs (AMD EPYC, Intel Xeon).", "optB88-vdW single point on a slab in our DFT code, with a search for lower electronic states, 2 runs (93 to 96 atoms): 53 to 139 s each on 16 vCPUs (AMD EPYC, Intel Xeon).", "RPBE single point on a slab in our DFT code, with a search for lower electronic states, 2 runs (93 to 96 atoms): 43 to 64 s each on 16 vCPUs (AMD EPYC, Intel Xeon).", "rev-vdW-DF2 force constants of an adsorbate by finite differences in our DFT code (96 atoms): 217 s on 16 vCPUs (AMD EPYC)."]}